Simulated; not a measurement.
{"formula": "CsGdAuTe3", "space_group": "Cmcm", "property": "magnetic ground state among collinear orders", "method": {"name": "r²SCAN+rVV10", "program": "dft", "known_error": "On compounds whose moments are Gd's in our tests, it told rightly whether a magnet has a net moment or is an antiferromagnet in 74 of 88, and gave a net moment to 14 of the 68 antiferromagnets. Its competing phases and elements may have used any of our builds. Put on one zero, their energies agreed within 0.13 meV per atom in nine of ten, but about one magnetic run in fifty ended in another state."}, "notes": ["The moments are spins alone, and a site's is that within a sphere whose radius is about 0.4 of its atom's shortest bond.", "A label such as Te1 counts that element's sites, in the structure's order.", "The values with spin–orbit coupling rest on a further run, with no atom moved and the spins started along c. All the others leave it out."], "caution": "Some of these results are doubtful; see the notes after them.", "structure": {"cell": {"a": 4.248, "b": 17.425, "c": 11.366}, "sites": [["Cs", "4c", 0, 0.2498, 0.25], ["Gd", "4a", 0, 0, 0], ["Au", "4c", 0, 0.5353, 0.25], ["Te", "4c", 0, 0.9324, 0.25], ["Te", "8f", 0, 0.3753, 0.5515]], "relaxed_in": "r²SCAN+rVV10", "starting_structure": "a calculated one from the Open Quantum Materials Database"}, "values": {"magnetic_order": "antiferromagnetic", "kind_of_order_is_decided_in_this_method": false, "net_moment_μB_per_formula_unit": 0.0, "site_moments_μB": {"Gd": [7.03, -7.03], "Te1": [0.05, -0.05]}, "with_spin_orbit": {"sizes_of_spin_moments_μB": {"Gd": 7.0}}, "without_it_on_the_same_k_points": {"sizes_of_spin_moments_μB": {"Gd": 7.03}}, "list_of_orders": [{"order": "the ground state's order (spins opposed in all of the Gd–Gd pairs at 4.28 Å, none at 5.66 Å and half at 8.98 Å)", "energy_meV_per_magnetic_atom": -3.4}, {"order": "spins opposed in all of the Gd–Gd pairs at 4.28 Å, half at 5.66 Å and half at 8.98 Å", "energy_meV_per_magnetic_atom": -0.9}, {"order": "spins opposed in none of the Gd–Gd pairs at 4.28 Å, none at 5.66 Å and all at 8.98 Å", "energy_meV_per_magnetic_atom": -0.2}, {"order": "spins opposed in none of the Gd–Gd pairs at 4.28 Å, half at 5.66 Å and none at 8.98 Å", "energy_meV_per_magnetic_atom": -0.1}, {"order": "parallel spins", "energy_meV_per_magnetic_atom": 0}]}, "ground_state": {"method": "r²SCAN+rVV10", "program": "dft", "energy_above_hull_meV_per_atom": 48}, "notes_on_the_results": {"notes": ["By their coarse meshes of k-points, the list's energies can be several meV off.", "The magnetic order is undecided, since the lowest states are too close to rank with confidence. One of them has a net moment of 6.9 μB per formula unit, and the values are for another. Spins are opposed in all of the Gd–Gd pairs at 4.25 Å and in none at 5.68 Å. The spins form alternating (110) layers, 4.1 Å apart.", "This is the lowest state found from nine collinear starts. The list's distances and energies, per Gd, are from rougher runs with fewer k-points, on the structure relaxed from parallel spins. With the two compared states relaxed and with the full k-points, this state lies 2.6 meV per Gd below parallel spins. The list leaves out further states, from −0.1 up.", "r²SCAN+rVV10 can choose the wrong magnetic order in a metal."]}}